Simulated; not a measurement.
{"formula": "Ba2Ca2Cu3HgO8", "space_group": "P4/mmm", "property": "magnetic ground state among collinear orders", "method": {"name": "r²SCAN+U (U = 3 eV on Cu)", "program": "dft", "known_error": "It can choose the wrong order, or give one to a crystal that really has none, and on three antiferromagnets of divalent Cu in our tests, r²SCAN with a U made the strongest coupling 1.3 to 1.9 times the measured one. Its competing phases and elements may have used one too. Put on one zero, their energies agreed within 0.13 meV per atom in nine of ten, but about one magnetic run in fifty ended in another state."}, "notes": ["The moments are spins alone, and a site's is that within a sphere whose radius is about 0.4 of its atom's shortest bond.", "A label such as Cu1 counts that element's sites, in the structure's order.", "The values with spin–orbit coupling rest on a further run, with no atom moved and the spins started along c. All the others leave it out.", "In our tests on ten oxides and oxychlorides of divalent Cu, the gap in r²SCAN with a U missed measured ones by 0.4 eV on average, and was from 1.0 too narrow to 0.4 too wide."], "caution": "Some of these results are doubtful; see the notes after them.", "structure": {"cell": {"a": 3.866, "c": 15.958}, "sites": [["Ba", "2g", 0, 0, 0.3156], ["Ca", "2g", 0, 0, 0.0989], ["Cu", "1c", 0.5, 0.5, 0], ["Cu", "2h", 0.5, 0.5, 0.1931], ["Hg", "1d", 0.5, 0.5, 0.5], ["O", "2f", 0, 0.5, 0], ["O", "2h", 0.5, 0.5, 0.3763], ["O", "4i", 0, 0.5, 0.1961]], "relaxed_in": "r²SCAN+U (U = 3 eV on Cu)", "starting_structure": "a calculated one from the Materials Project"}, "values": {"magnetic_order": "antiferromagnetic", "kind_of_order_is_decided_in_this_method": true, "net_moment_μB_per_formula_unit": 0.0, "site_moments_μB": {"Cu1": [0.55, -0.55], "Cu2": [0.55, -0.55]}, "with_spin_orbit": {"sizes_of_spin_moments_μB": {"Cu": 0.55}}, "without_it_on_the_same_k_points": {"sizes_of_spin_moments_μB": {"Cu": 0.55}}, "list_of_orders": [{"order": "the ground state's order (spins opposed in all of the Cu1–Cu2 pairs at 3.07 Å, all of the Cu1–Cu1 pairs at 3.86 Å, all of the Cu2–Cu2 pairs at 3.86 Å and all at 9.84 Å)", "energy_meV_per_magnetic_atom": -156}, {"order": "spins opposed in all of the Cu1–Cu2 pairs at 3.07 Å, all of the Cu1–Cu1 pairs at 3.86 Å, all of the Cu2–Cu2 pairs at 3.86 Å and none at 9.84 Å", "energy_meV_per_magnetic_atom": -156}, {"order": "spins opposed in half of the Cu1–Cu2 pairs at 3.07 Å, all of the Cu1–Cu1 pairs at 3.86 Å, all of the Cu2–Cu2 pairs at 3.86 Å and all at 9.84 Å", "energy_meV_per_magnetic_atom": -154}, {"order": "parallel spins (0.2 μB on Cu)", "energy_meV_per_magnetic_atom": 0}]}, "ground_state": {"method": "r²SCAN+U", "program": "dft", "energy_above_hull_meV_per_atom": 5}, "notes_on_the_results": {"notes": ["By their coarse meshes of k-points, the list's energies can be several meV off.", "Spins are opposed in all of the Cu1–Cu2 pairs at 3.08 Å and in all of the Cu1–Cu1 pairs at 3.87 Å. The pairs that O bridges at over 140° are Cu–O–Cu at 3.87 Å (177 to 180°), all opposed.", "This is the lowest state found from 15 collinear starts. The list's distances and energies, per Cu, are from rougher runs with fewer k-points, on the structure relaxed from parallel spins. With the two compared states relaxed and with the full k-points, this state lies 153 meV per Cu below parallel spins. The list leaves out further states, from −153 up. In the list, the state at 0 is a metal.", "The electrons with a U may settle in several states, and this is the lowest that a search found in this cell."]}}